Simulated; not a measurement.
{"formula": "NaBa3IrO6", "space_group": "R-3c", "property": "a calculation that gave no result", "of": {"calculation": "magnetocrystalline anisotropy", "settings": {"functional": "r2SCAN", "self-consistent": false}}, "method": {"name": "magnetocrystalline anisotropy, for the crystal as relaxed in r²SCAN", "program": "dft"}, "notes": ["The remaining notes are on the crystal's structure and ground state.", "The magnetic orders were compared without spin–orbit coupling, which is strong on Ir, and can change which is lowest.", "r²SCAN can choose the wrong magnetic order, or give one to a crystal that really has none."], "caution": "The crystal's structure or ground state is in some doubt; see the notes after the results.", "structure": {"cell": {"a": 10.143, "c": 11.9}, "sites": [["Na", "6a", 0, 0, 0.25], ["Ba", "18e", 0.3562, 0, 0.25], ["Ir", "6b", 0, 0, 0], ["O", "36f", 0.0169, 0.167, 0.4008]], "relaxed_in": "r²SCAN", "starting_structure": "a measured one from the Crystallography Open Database"}, "ground_state": {"method": "r²SCAN", "program": "dft", "energy_above_hull_meV_per_atom": 0, "magnetic_order": "antiferromagnetic"}, "notes_on_the_results": {"notes": ["The anisotropy is not settled, since second variation couldn't be solved, and self-consistent runs alone aren't made for an order of so low a symmetry. The finest k-mesh has 18 points, with a smearing of 0.05 eV.", "The remaining notes are on the crystal's structure and ground state.", "In its magnetic order, a distortion strains the crystal by up to 0.8% and shifts atoms by up to 0.05 Å, which is averaged out in the structure that is given.", "The ground state's band edges weren't searched for again with spin–orbit coupling, so its gap with that may be too wide.", "Without a U, the gap in r²SCAN of a compound with moments on an open d shell can be several times too narrow.", "By the formula's charges, its Ir has four 5d electrons, and in an octahedron spin–orbit coupling usually leaves such an ion with no moment (J = 0). So the real crystal may well have no moments on Ir, and no order of them. In our tests K₂OsBr₆ and Ba₂YIrO₆ kept their moments even with the coupling, though both are really non-magnetic (Warzanowski et al., doi:10.1103/PhysRevB.108.125120, 2023; and Hammerath et al., arXiv:1707.06027, 2017)."]}, "run_times": {"this_calculation": ["r²SCAN single point with force-theorem magnetic anisotropy, stopped by an error (88 atoms, 18 k-points, spin-polarised): 17 min on 16 vCPUs (AMD EPYC).", "r²SCAN single point (88 atoms, 18 k-points, spin-polarised): 7.5 min on 16 vCPUs (AMD EPYC).", "pymatgen, Ewald sums of magnetic dipoles: 2 s on 4 vCPUs (Intel Xeon).", "Together these used 6.5 vCPU-hours."]}}